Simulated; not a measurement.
{"formula": "Pd3Cd", "space_group": "I4/mmm", "property": "plasma frequency and Fermi velocity", "method": {"name": "r²SCAN", "program": "The DFT code and BoltzTraP2 26.3.1", "known_error": "In our tests on 28 metals, its plasma frequencies missed the measured ones by 13% in the median and were mostly too high, most of all in the magnets Fe and FeSn, at 1.7 and 2.6 times the measured."}, "notes": ["BoltzTraP2 interpolated the bands from 1881 irreducible k-points. The sums over the Fermi surface are at 300 K, without spin–orbit coupling. The plasma frequency is Drude's, unscreened. All electrons are taken to have one mean free path λ, which isn't calculated. Correlations that make electrons heavier are left out."], "caution": "The crystal's structure or ground state is in some doubt; see the notes after the results.", "structure": {"cell": {"a": 3.999, "c": 7.936}, "sites": [["Pd", "2a", 0, 0, 0], ["Pd", "4d", 0, 0.5, 0.25], ["Cd", "2b", 0, 0, 0.5]], "relaxed_in": "r²SCAN", "starting_structure": "a calculated one from the Materials Project"}, "values": {"plasma_frequency_eV": 4.63, "rms_fermi_velocity_1e5_m_per_s": 4.86, "resistivity_times_mean_free_path_1e-16_ohm_m2": 13.1, "lowest_plasma_frequency_eV": 4.26, "highest_plasma_frequency_eV": 4.81, "resistivity_times_mean_free_path_along_best_axis_1e-16_ohm_m2": 11.9, "resistivity_times_mean_free_path_along_worst_axis_1e-16_ohm_m2": 16.5}, "ground_state": {"method": "r²SCAN", "program": "dft", "energy_above_hull_meV_per_atom": 0, "magnetic_order": "none"}, "notes_on_the_results": {"notes": ["The plasma frequency is 4.81 eV in the ab plane and 4.26 along c, with a root mean square of 4.63. On their own k-mesh, these sums have 0.55 states per eV and atom at the Fermi level.", "The resistivity times λ is 11.9 × 10⁻¹⁶ Ω m² in the ab plane and 16.5 along c, with a harmonic mean of 13.1.", "The remaining notes are on the crystal's structure and ground state.", "Learned potentials relaxed some other structures of this formula and put them higher, and DFT didn't calculate them, so one may still be lower."]}, "run_times": {"this_property": ["r²SCAN single point with band energies, 6 runs (4 atoms, 800 k-points): from 7 s (bands at 105 k-points) to 9 s (bands at 320 k-points) on 4 vCPUs (AMD EPYC), summing to 48 s.", "r²SCAN single point with band energies (4 atoms, 800 k-points, bands at 1,881 k-points): 6 s on 16 vCPUs (AMD EPYC).", "BoltzTraP2, band interpolation and Boltzmann transport, 4 runs (4 atoms, 5 bands): from 14 s (301 irreducible k-points) to 37 s (1,881 irreducible k-points) on 4 vCPUs (AMD EPYC), summing to 87 s.", "Together these used 11 vCPU-minutes."]}}